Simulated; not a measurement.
{"formula": "Sr6AuAs2N", "space_group": "P2_1/c", "property": "electric field gradients and quadrupole couplings", "method": {"name": "r²SCAN+rVV10", "program": "dft", "known_error": "These runs use's own PAW data, which differ from the ground state's."}, "notes": ["The gradients are for atoms at rest. Vzz is the tensor's principal value of largest size. A coupling is the size of eQVzz/h, for the isotope's tabulated quadrupole moment Q (Stone, IAEA, INDC(NDS)-0833, 2021). A site's number counts its element's sites in the structure's order.", "Spin–orbit coupling is left out, which can move the gradients at and beside Au. In our tests it moved some heavy elements' by next to nothing, and Bi's in Bi₂Se₃ by over half."], "caution": "Some of these results are doubtful; see the notes after them.", "structure": {"cell": {"a": 7.261, "b": 7.983, "c": 12.249, "beta": 121.87}, "sites": [["Sr", "4e", 0.1425, 0.167, 0.4393], ["Sr", "4e", 0.2759, 0.7122, 0.4271], ["Sr", "4e", 0.4206, 0.0547, 0.2729], ["Au", "2a", 0, 0, 0], ["As", "4e", 0.1925, 0.1005, 0.7387], ["N", "2d", 0.5, 0, 0.5]], "relaxed_in": "r²SCAN+rVV10", "starting_structure": "a calculated one from the Alexandria database"}, "values": {"sites": {"Sr1": {"Vzz_1e21_V_per_m2": -6.62, "asymmetry": 0.23, "isotope": "87Sr", "quadrupole_coupling_size_MHz": 48.9, "highest_NQR_line_MHz": 8.11}, "Sr2": {"Vzz_1e21_V_per_m2": -8.92, "asymmetry": 0.13, "isotope": "87Sr", "quadrupole_coupling_size_MHz": 65.8, "highest_NQR_line_MHz": 11.0}, "Sr3": {"Vzz_1e21_V_per_m2": 9.17, "asymmetry": 0.49, "isotope": "87Sr", "quadrupole_coupling_size_MHz": 67.6, "highest_NQR_line_MHz": 11.0}, "Au": {"Vzz_1e21_V_per_m2": -48.5, "asymmetry": 0.17, "Vzz_axis": "at 74° to its shortest bond (to Sr)", "isotope": "197Au", "quadrupole_coupling_size_MHz": 641, "highest_NQR_line_MHz": 322}, "As": {"Vzz_1e21_V_per_m2": 5.54, "asymmetry": 0.36, "isotope": "75As", "quadrupole_coupling_size_MHz": 41.6, "highest_NQR_line_MHz": 21.3}, "N": {"Vzz_1e21_V_per_m2": -1.46, "asymmetry": 0.8, "isotope": "14N", "quadrupole_coupling_size_MHz": 0.722, "highest_NQR_line_MHz": 0.686}}}, "ground_state": {"method": "r²SCAN+rVV10", "program": "dft", "energy_above_hull_meV_per_atom": 101, "magnetic_order": "none"}, "notes_on_the_results": {"notes": ["By Löwdin's projections in the DFT code, Au's d orbitals hold 9.70 electrons, and dxy + dx²−y² − (dxz + dyz)/2 − dz² is +0.02, with z along the axis of Vzz. These counts move charge from anions to cations, so they compare only between sites with like neighbours, and to about 0.03 electron. A positive imbalance makes Vzz more positive, but uneven p orbitals, which aren't counted, often outweigh it.", "The gradient at Au is less sure than the known error says. Those of linear gold(I) were 11 to 38% too small, and those of square-planar gold(III) up to 1.9 mm/s off, most of all where the measured one is near zero.", "At Sr1, Sr2, Sr3, As and N, a coarser mesh of k-points may change the gradient by up to a quarter, or by 0.04 × 10²¹ V/m² where it is small.", "Where the asymmetry is near 1, Vzz's sign and axis say little.", "The remaining notes are on the crystal's structure and ground state.", "The ground state's bands, in r²SCAN+rVV10, touch or overlap only slightly, and that functional can close a real gap.", "Spin–orbit coupling takes the ground state's density of states at the Fermi level from 0.13 to 0.10 per eV per atom."]}, "run_times": {"this_property": ["r²SCAN+rVV10 single point with electric field gradients (20 atoms, 324 k-points): 2.1 min on 16 vCPUs (Intel Xeon).", "r²SCAN+rVV10 single point with electric field gradients on a coarser k-mesh as a check (20 atoms, 168 k-points): 4.0 min on 4 vCPUs (Intel Xeon).", "r²SCAN+rVV10 single point (20 atoms, 168 k-points): 85 s on 16 vCPUs (Intel Xeon).", "Together these used 72 vCPU-minutes."]}}